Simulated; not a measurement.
{"formula": "Ba2YAg5S6", "space_group": "C2/m", "property": "vacancy", "of": {"defect": "S vacancy", "site": ["S", "4i", 0.1586, 0, 0.1007], "charge": 0}, "method": {"name": "r²SCAN supercell, relaxed in a fixed cell", "program": "dft", "known_error": "In 25 pure metals the vacancy's energy was 0.3 eV from the measured one on average and up to 1.1 eV off, and five vacancies other than O's in compounds with a gap were 0.2 to 1.1 eV too low; no alloy or metallic compound was checked, and of magnetic compounds only two oxides, whose O vacancies were 0.3 and 0.9 eV too high."}, "notes": ["It is in a supercell of 70 atoms that repeats every 11.2 Å.", "In the compound the chemical potential of S is at most its element's, and wherever it is lower, the vacancy costs less by as much.", "Only the neutral defect was calculated, though in a crystal with a gap a charged one may cost less.", "An element's sites are numbered in the order in which the structure lists them.", "The remaining notes are on the crystal's structure and ground state.", "r²SCAN puts Cu's and Ag's filled d levels too high, so such a compound's gap is typically 0.6 to 1.1 eV too narrow, and can close."], "values": {"formation_energy_with_its_atom_put_in_its_element_eV": 2.06, "the_same_with_no_atom_moved_eV": 2.85, "element_as": "orthorhombic S₈ (space group Fddd)", "change_of_net_moment_muB": 0.0}, "structure": {"cell": {"a": 13.948, "b": 4.183, "c": 11.218, "beta": 95.14}, "sites": [["Ag", "2a", 0, 0, 0], ["Ag", "4i", 0.0185, 0, 0.2522], ["Ag", "4i", 0.3557, 0, 0.0419], ["Ba", "4i", 0.2537, 0, 0.7036], ["Y", "2d", 0, 0.5, 0.5], ["S", "4i", 0.1253, 0, 0.4527], ["S", "4i", 0.1586, 0, 0.1007], ["S", "4i", 0.4126, 0, 0.2673]], "relaxed_in": "r²SCAN", "starting_structure": "a calculated one from the Materials Project"}, "ground_state": {"method": "r²SCAN", "program": "dft", "energy_above_hull_meV_per_atom": 0, "magnetic_order": "none"}, "notes_on_the_results": {"notes": ["Of the sites that DFT relaxed, the cheapest is S2.", "Relaxing moves the nearest atoms: 4 Ag by between 0.93 Å inwards and 0.09 Å outwards. The distances that shorten by 0.4 Å or more, to under 3.6 Å, are 2 Ag–Ba from 3.93 to 3.46 Å, 1 Ag–Ag from 4.18 to 2.87 Å, 2 Ag–Ag from 3.67 to 2.94 Å and 2 Ag–Ag from 4.40 to 3.17 Å.", "The crystal's gap in r²SCAN is 1.63 eV, and the vacancy leaves no level deep in it, and no free electrons or holes. Its filled levels lie in the valence band or near it, so any electrons that it frees lie that low, which doesn't rule out a deep donor.", "A learned potential (PET-OMat) gave DFT its first guesses. It also pushed the atoms around this vacancy to look for other minima, and the lowest that it reached in that way led DFT to a higher form. From the undistorted crystal, DFT reached the same energy. Also relaxed: S2 from a pushed guess, 0.19 eV higher (its largest move is Ag's 1.47 Å and its shortest new contact is Ag–Ag at 2.79 Å); S3, 0.22 eV higher (its largest move is Ag's 0.84 Å and its shortest new contact is Ag–Ag at 2.80 Å). A further site was relaxed only with that potential, which puts S1 higher, though it can misrank them."]}, "run_times": {"this_property": ["The learned potential PET-OMat, relaxations of a supercell with a vacancy (69 atoms, 3 defect positions): 68 s on 16 vCPUs (AMD EPYC).", "r²SCAN relaxation in a fixed cell, 6 runs (5 k-points): from 30 s (70 atoms, 5 steps) to 50 s (69 atoms, 10 steps) on 16 vCPUs (AMD EPYC), summing to 4.3 min.", "r²SCAN single point, 13 runs (69 atoms): from 21 s (5 k-points) to 47 s (5 k-points, spin-polarised) on 16 vCPUs (AMD EPYC), summing to 7.7 min.", "r²SCAN single point, 2 runs (14 atoms): 9 s (25 k-points) and 14 s (60 k-points) on 4 vCPUs (AMD EPYC).", "Together these used 3.5 vCPU-hours.", "Its runs, timed or not, include those on the perfect crystal, but not any shared ones behind its element's energy."]}}